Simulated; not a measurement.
{"what": "Modifying a surface, as before an etch: O replaced by S, on bare monoclinic WO₃(001)", "coverage": "2 exchanges in the cell, which is 1.8 per nm², or 1 for each (1×1) cell of the unreconstructed face", "series": "The coverage changes, through 1, 2, 3, 4 and 6 in the cell.", "method": "Plane-wave PAW DFT in our DFT code, with a smooth cutoff centred on 570 eV, a Γ-centred 2×2 mesh, a dipole correction, and Gaussian smearing of 0.02 eV, extrapolated to zero. Slabs and gases were relaxed in r²SCAN+rVV10. RPBE, rev-vdW-DF2 and HSE06 are single points on the r²SCAN+rVV10 structures and lattice, and of those only rev-vdW-DF2 has dispersion. The cell keeps the untreated lattice, so a modified layer can be strained. Energies have no zero-point, thermal or spin–orbit terms, and none is a barrier. Each slab's energy had a search for lower electronic states, spin-polarised ones included (a lighter one in HSE06). Each gas is the lowest of a few shapes, in each functional's own lowest spin, which needn't be the measured ground state.", "starting_surface": "W₃₂O₉₆, over 108.5 Å². The slab was cut from the bulk crystal, with 4 layers of octahedra, of which the lowest 2 are held. Half of the outer W keep their upright O. Its back is bare and relaxed. The crystal's relaxed lattice is up to 2.5% from the measured one (Acta Cryst. B 25, 1420), and the slab's W planes lie 3 to 4% further apart than in that relaxed crystal.", "search": "Basin hopping with short anneals, on the learned potentials PET-MAD-XS and PET-MAD-S (1.6), which have no spin, tried 5,565 structures, with the added atoms on the surface, in its bonds and beneath it. The surface's own atoms could move, but none was added or lost beyond the exchange, which fixes only the net composition. A structure didn't count if a molecule had come off, if two like added atoms had bonded, if one lay among the held atoms, or if it stood over 6 Å above the starting top. DFT calculated 8 of them and relaxed 2, with PET-MAD-S choosing the optimiser's steps. The lowest in this cell needn't be the real surface's form, nor one that it can reach.", "known_errors": "This surface's values haven't been checked against measurements. On elemental metals, r²SCAN+rVV10 overbound 14 measured adatoms by a mean 12% of their bonds (0.41 eV), and RPBE erred by 5%. Against nine measured enthalpies of reactions among main-group gases, the bare electronic energies were off by a mean 2% (0.16 eV) in r²SCAN+rVV10, 8% in RPBE, 5% in rev-vdW-DF2 and 2% in HSE06. Against four of tungsten's fluorides, which also lack spin–orbit coupling, r²SCAN+rVV10 overbound by a mean 7% (0.9 eV). Removal energies haven't been checked against measurements, and aren't etch rates. They can jump by several eV between coverages, with how well the hole heals. Of about 1,600 whose remaining atoms another calculation also reached, a fifth were over 10% lower with the rest in its lowest known form. RPBE's removal energies can be far below the others'. In one test each on Si, TiN and HfO₂, relaxing the slabs in RPBE at its own volume raised them by 1, 5 and 19% (up to 0.65 eV), which closed under a fifth of that difference. A second search, twice as hard and from another seed, ended over 0.05 eV a cell above or below the first in 3 of 78 plain overlayers, and in 33 of 76 rebuilt layers. Those 33 differed by a median 3% of the mean reaction energy (0.04 eV), and four by over 10%. On the same structures and one k-point, VASP differed from our DFT code by a mean 0.7% in both 173 reaction energies (0.01 eV) and 100 removal energies (0.03 eV).", "lowest_structure_in_r²SCAN+rVV10": "The added atoms lie on the surface, and break none of its back bonds.", "reaction_energies_eV (negative is downhill)": [{"reaction": "O(surface) + H₂S(g) → S(surface) + H₂O(g)", "mean_from_the_starting_surface": {"r²SCAN+rVV10": 0.12, "RPBE": 0.2, "rev-vdW-DF2": 0.09, "HSE06": 0.13}, "methods_on_its_sign": "they agree", "mean_from_1_to_2_in_the_cell": {"r²SCAN+rVV10": 0.12, "RPBE": 0.21, "rev-vdW-DF2": 0.09, "HSE06": 0.13}}, {"reaction": "O(surface) + 1/2 S₂(g) → S(surface) + 1/2 O₂(g)", "mean_from_the_starting_surface": {"r²SCAN+rVV10": 1.78, "RPBE": 1.8, "rev-vdW-DF2": 1.74, "HSE06": 1.8}, "methods_on_its_sign": "they agree"}], "the_modified_layer": {"about": "All in r²SCAN+rVV10, as means over each group. For the surface's own atoms, two numbers are the values before and after the modification. Bonds are judged by distance. A back bond joins two of the starting surface's atoms, other than H and terminal groups, and counts as broken once it's 25% longer or another atom has gone into it. ICOHP (more negative for a stronger covalent bond, and not a bond energy) and the bond order ICOBI come from our DFT code's own, still provisional projection, and compare only between bonds of the same elements. Bader's charges are left out where their basins are in doubt. Löwdin's depend on the projection, and show only trends.", "added_atoms": [{"atoms": "2 S, bonded to 1 W", "height_over_those_Å": 2.07, "Bader_charge_e": -0.5, "Löwdin_charge_e": -0.15, "S–W": {"length_Å": 2.119, "ICOHP_eV": -8.5, "ICOBI": 2.01}}], "lowest_and_highest_added_atom_over_the_starting_top_Å": [0.41, 0.42], "mean_distance_to_the_nearest_like_added_atom_Å": {"S": 7.35}, "the_surface's_atoms": [{"atoms": "2 W, bonded to 1 S of the added atoms", "rise_Å": 0.01, "Bader_charge_e": [3.12, 2.8], "change_of_Löwdin_charge_e": -0.29, "back_bonds_an_atom": {"before": 5.0, "kept": 5.0}, "kept_back_bonds": {"to": "O", "length_Å": [2.007, 2.008], "ICOHP_eV": [-5.45, -5.48], "ICOBI": [0.652, 0.664]}}], "broken_back_bonds_in_the_cell": 0}, "levels_eV": {"about": "The edges are the highest filled and lowest empty levels on the mesh, from the vacuum over the top face. The whole slab's are often states of its untreated back, so the upper half's take only levels with a third or more of their weight above about the starting slab's middle, and can jump by 1 eV or more as a level crosses that share. They are a thin slab's, which may be surface states, and aren't the bulk's ionisation energy or electron affinity.", "edges": {"r²SCAN+rVV10": {"before": {"whole_slab": [-8.25, -6.91], "upper_half": [-8.25, -6.83]}, "after": {"whole_slab": [-7.7, -6.48], "upper_half": [-7.7, -6.41]}}, "HSE06": {"before": {"whole_slab": [-9.0, -6.79], "upper_half": [-9.0, -6.71]}, "after": {"whole_slab": [-8.17, -6.3], "upper_half": [-8.17, -6.23]}}}, "rise_of_the_vacuum_level_over_the_held_atoms'_potential": {"r²SCAN+rVV10": -0.43, "RPBE": -0.37, "rev-vdW-DF2": -0.45, "HSE06": -0.49}}, "other_structures": {"others_that_r²SCAN+rVV10_relaxed_to_within_0.01_to_0.2_eV_a_cell": 0, "some_with_other_sites_or_bonds (which needn't be the next lowest)": [{"r²SCAN+rVV10_energy_above_this_one_eV_a_cell": 0.9, "added_atoms": "2 S bonded to 1 W. Broken bonds of the surface's own: 1."}]}, "structure": {"about": "Relaxed in r²SCAN+rVV10, in Cartesian Å, and without its 96 deepest atoms.", "cell": [[10.416, 0.0, 0.0], [-0.042, 10.416, 0.0], [0.0, 0.0, 35.0]], "added": ["S 1.60 8.26 18.26", "S 6.83 3.05 18.26"], "others": ["O 6.52 8.71 17.86", "O 1.34 3.50 17.86", "W 6.79 8.79 16.19", "W 1.60 3.58 16.19", "W 1.69 8.69 16.19", "W 6.92 3.49 16.19", "O 2.85 10.15 16.14", "O 8.08 4.94 16.14", "O 8.03 10.21 16.13", "O 2.84 5.00 16.13", "O 8.26 7.52 16.07", "O 3.07 2.31 16.07", "O 0.17 9.90 16.03", "O 5.40 4.69 16.03", "O 5.35 9.94 15.71", "O 0.17 4.74 15.71", "O 5.64 7.28 15.66", "O 0.46 2.07 15.66", "O 3.06 7.50 15.64", "O 8.29 2.29 15.64", "O 0.40 7.31 15.55", "O 5.63 2.11 15.55", "W 4.28 6.05 15.43", "W 9.51 0.84 15.43", "W 9.38 6.19 15.43", "W 4.19 0.98 15.43", "O 7.13 8.81 13.88", "O 1.94 3.61 13.88", "O 1.66 9.10 13.87", "O 6.89 3.89 13.87"]}, "run_times": ["r²SCAN+rVV10 relaxation of the starting surface in our DFT code, with other functionals' single points (128 atoms): 674 s on 16 vCPUs (AMD EPYC).", "r²SCAN+rVV10 relaxations of a gas in our DFT code, with other functionals' single points, 4 runs (2 to 3 atoms): 143 to 800 s each on 8 vCPUs (AMD EPYC).", "relaxations with the treatment undone, on the learned potential PET-MAD-S (1.6): 202 s on 16 vCPUs (Intel Xeon 6975P-C).", "HSE06 single points in our DFT code, from r²SCAN+rVV10's states, 2 runs (128 atoms): 51 to 54 s each on one H100.", "basin hopping on the learned potentials PET-MAD-XS and PET-MAD-S (1.6), 2 runs (128 atoms): 1,155 to 1,343 s each on 16 vCPUs (AMD EPYC).", "r²SCAN+rVV10 relaxations of a coverage's candidates in our DFT code, with other functionals' single points (128 atoms): 2,129 s on 16 vCPUs (AMD EPYC)."]}